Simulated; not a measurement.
{"formula": "Ca2BiTaO6", "space_group": "Cmc2_1", "property": "orbital make-up of the electronic states", "method": {"name": "r²SCAN, with Löwdin's projections of the states", "program": "our DFT code", "known_error": "In our tests on 61 crystals, our DFT code and VASP agreed within 0.05 eV on a centre and 1 point on a share nine times in ten, but another choice of orbitals often changes a share by 10 to 60% of itself, and typically moves a centre by 0.1 eV, or by 0.3 for an early metal's d and 0.7 for a metal's p."}, "notes": ["Our DFT code projects the states on free atoms' orbitals, made orthogonal by Löwdin's method, and our own script averages over energy, so counts and shares are approximate.", "A shell's centre is the mean energy of the middle 80% of its filled states, over all its element's atoms, and its marks are the means around their 10% and 90% points. Its count includes its share of the bonds, so a formally empty shell has one too.", "What a shell has below the lowest energy that is counted, as in the 2s bands of N, O and F, is left out, so its count can be short.", "Energies are from the valence-band top, and states are counted down to −12 eV, or −17 for Bi 6s. A shell may have gaps between its marks, so its centre is a mean and needn't be a level. Weight in a distant band can pull a mark far out, and the centre too.", "The shares of the highest filled and the lowest empty state are means over any states that are degenerate with them. Those within 0.3 eV can differ, since a flatter band nearby can outweigh that state.", "The rest of the states lies in shells that aren't named, such as most elements' outer s, or in no orbital, as between the atoms. Most metals' empty p shells aren't projected on, so their neighbours' counts and shares take in part of that weight.", "The empty d shell of Ca is projected on for the shares, and not for the counts.", "The d shell of Ca is wide enough to take in part of the neighbours' states, so its weight in the filled states can be too high.", "These states are calculated without spin–orbit coupling, which would split Bi 6p and Ta 5d.", "The remaining notes are on the crystal's structure and ground state.", "With spin–orbit coupling a gap in r²SCAN is usually too narrow, so it needn't be nearer the real one than the gap without."], "values": {"filled_shells": {"Bi 6s": {"electrons_per_atom": 1.7, "centre_eV": -7.94, "lower_mark_eV": -9.7, "upper_mark_eV": -0.7}, "Bi 6p": {"electrons_per_atom": 1.4, "centre_eV": -3.14, "lower_mark_eV": -4.3, "upper_mark_eV": -0.9}, "Ta 5d": {"electrons_per_atom": 2.6, "centre_eV": -3.68, "lower_mark_eV": -4.2, "upper_mark_eV": -2.6}, "O 2p": {"electrons_per_atom": 5.1, "centre_eV": -2.39, "lower_mark_eV": -4.0, "upper_mark_eV": -1.1}}, "shares_within_0.3_eV_of_the_valence_band_top_percent": {"O 2p": 69, "Bi 6s": 16, "Bi 6p": 9, "Ca 3d": 3, "Ta 5d": 1, "the rest": 2}, "shares_within_0.3_eV_of_the_conduction_band_bottom_percent": {"Bi 6p": 54, "O 2p": 7, "Ca 3d": 5, "Ta 5d": 3, "Bi 6s": 1, "the rest": 30}, "shares_of_the_highest_filled_state_percent": {"O 2p": 71, "Bi 6s": 17, "Bi 6p": 7, "Ca 3d": 3, "Ta 5d": 1, "the rest": 2}, "shares_of_the_lowest_empty_state_percent": {"Bi 6p": 52, "O 2p": 6, "Ca 3d": 5, "Ta 5d": 3, "Bi 6s": 1, "the rest": 33}}, "structure": {"cell": {"a": 9.001, "b": 12.147, "c": 5.649}, "sites": [["Ca", "8b", 0.197, 0.1042, 0], ["Bi", "4a", 0, 0.4129, 0.0173], ["Ta", "4a", 0, 0.1863, 0.4616], ["O", "4a", 0, 0.0502, 0.3127], ["O", "4a", 0, 0.1843, 0.7918], ["O", "8b", 0.1518, 0.4943, 0.7554], ["O", "8b", 0.1644, 0.2534, 0.3316]], "relaxed_in": "r²SCAN", "starting_structure": "a calculated one from the Open Quantum Materials Database"}, "ground_state": {"method": "r²SCAN", "program": "our DFT code", "energy_above_hull_meV_per_atom": 69, "magnetic_order": "none"}, "notes_on_the_results": {"notes": ["The remaining notes are on the crystal's structure and ground state.", "Without spin–orbit coupling, a wide gap in r²SCAN of an oxide of Bi is typically within about 10% of the measured edge of absorption."]}, "run_times": {"this_property": ["Our DFT code, r²SCAN single point with density of states, 2 runs (20 atoms, 80 k-points, 640-point k-mesh for the density of states): 57 to 66 s each on 16 vCPUs (AMD EPYC).", "Of these, the runs added for the analysis of the shells (methods run: r²SCAN) used 18 vCPU-minutes.", "Of these, the runs added for the analysis of the band edges (methods run: r²SCAN) used 15 vCPU-minutes.", "A calculation may also rest on runs that weren't added for it."]}}